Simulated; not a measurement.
{"reaction": "[Ni(C₂H₃N₃)₂(H₂O)₄]²⁺ ⇌ [Ni(C₂H₂N₃)(C₂H₃N₃)(H₂O)₄]⁺ + H⁺", "what": "Loss of a proton from Ni(II) with 2 × 1,2,4-triazole, at a net charge of +2", "ligand": {"name": "1,2,4-triazole", "as_a_neutral_molecule": "C₂H₃N₃", "SMILES_without_its_movable_protons,_and_with_its_donors_numbered": "c1[n:3]c[n-:1][n:2]1"}, "about": "An equilibrium in water at 25 °C and infinite dilution, of the sort that decides what wet etches, cleans and polishes dissolve and keep in solution. A complex here has one central atom, and is given in its lowest form found, with whatever number of bound waters that has. Ions and ligands are crossed to fill series, so many of these species would really precipitate, polymerise or react further, or form too slowly to be seen, and none of that is considered.", "series": ["Loss of a proton from M(II) with 2 × 1,2,4-triazole, at a net charge of +2", "Loss of a proton from Ni(II) with 2 × L, at a net charge of +2", "Loss of a proton from Ni(II) with n × 1,2,4-triazole, at a net charge of +2", "Loss of a proton from Ni(II) with 2 × 1,2,4-triazole, at a net charge of q"], "method": {"solvent": "There are two models of the water, both inside a continuum. The fuller one gives each solute 12 explicit outer waters, beyond any that are bound to its centre. The other has no outer waters. The continuum has no hydrogen bonds, and hydrates small or highly charged ions too weakly, so without outer waters a reaction that neutralises charge is often too favourable by many powers of ten.", "structures": "The learned potential OrbMol-v2, with a cheap continuum and corrections from DFT, searched the number of bound waters, the donors, the protons' places, the shape and the conformation. The lowest forms were then relaxed in B3LYP-D4 by PySCF, in C-PCM water with SMD's radii, with def2-SVP on H to F, def2-TZVP on heavier atoms (less the main groups' f functions), and diffuse functions on N, chalcogens and halogens. They were ranked by their free energy in ωB97M-V, the main method, less 8 kJ/mol for each bound water, which is our estimate of its gain from outer waters. The lowest was given outer waters, as were any close second and any likely form with one or two more bound waters, which may last only among outer ones. The lowest of those was then taken, by that method and the potential's vibrations, or by DFT's own where those were in doubt. It's used in every method. The model with no outer waters uses the form from which that cluster was begun, which needn't be its own lowest. Except under its clusters, a species is described below as it is with no outer waters.", "outer_waters": "The learned potential searched about 250 arrangements of the outer waters on that form, and B3LYP-D4 relaxed the whole of the likeliest cluster in which the solute keeps its protons and ligands. Its vibrations are from one-sided differences of DFT's forces, less the potential's estimate of their anharmonic error. A solute X has the chemical potential of X(H₂O)₁₂, less that of (H₂O)₁₂ at a twelfth of the liquid's concentration. One minimum so stands for the liquid's many arrangements. Bound waters may come off as it relaxes, which leaves more than 12 outer ones, and those further ones are subtracted at water's own chemical potential. The solute's conformation isn't searched again among the waters, so it may keep an inner hydrogen bond that they would really open. A free ligand, or an ion with only water's ligands, usually has the mean of two or three independent searches. Any CCSD(T) value with outer waters is ωB97M-V's, plus what CCSD(T) changes in the reaction without them, in which each proton is for this counted as H₃O⁺ less H₂O. There is none if a species has another form among the waters.", "free_energies": "All methods share the terms for nuclear motion: a rigid rotor with B3LYP-D4's unscaled harmonic vibrations, from differences of its forces, with Grimme's free-rotor entropy for modes under about 100 cm⁻¹. Small imaginary wavenumbers, which waters' nearly free turns often give, count as real. The terms include the spin's multiplicity and the symmetry number, which for a complex and its clusters is that of its donors on the nearest ideal polyhedron, halved if it's chiral and its ligand isn't. A linear complex has the whole molecule's, if that is larger. Other forms, conformers and orbital degeneracy aren't counted. Solutes are at 1 mol/L, and water is the pure liquid.", "energies": "Final energies are single points by PySCF, in the def2-TZVPD basis with density fitting, in SMD's continuum of water at 25 °C, with SMD18's radii for Br and I and at least 2 Å for each metal. Elements past Kr have def2's scalar-relativistic core potentials, and there is no other relativity, no spin–orbit coupling and no counterpoise correction. The second continuum is C-PCM, with 1.2 times the van der Waals radii (1.32 Å for H, and at least 2.4 Å for metals) and no surface tensions. The values in a vacuum are on the same structures. There most ions with two or more negative charges don't bind their last electrons, which only the basis holds in. ωB97M-V was repeated in def2-QZVPPD, as a check of the basis. Psi4 repeated ωB97M-V as a second code, with PCMSolver's IEF-PCM on the same spheres, in the median of five tilings. It began from PySCF's orbitals in a small basis, and took from PySCF SMD's surface tensions and any core potentials' integrals. Open shells are unrestricted. Several fillings of the centre's open shell were tried where its levels lie close. ", "water": "With outer waters, a water molecule's chemical potential is the step from (H₂O)₁₂ to (H₂O)₁₃, by the means of about 16 searches of each. Without them, it's that of one molecule in the continuum, at 55.34 mol/L.", "protons": "With outer waters, the proton's chemical potential is calculated, as the step from (H₂O)₁₂ to H⁺(H₂O)₁₂. Without them it isn't calculated: its hydration free energy is −1112.5 kJ/mol, which Tissandier and colleagues derived from measurements (as given by Kelly, Cramer and Truhlar, J. Phys. Chem. B 111, 408).", "properties": "Charges, spins and Wiberg's bond orders are of ωB97M-V's orbitals in SMD, in intrinsic atomic orbitals that are built on the free atoms' Hartree–Fock orbitals. The frontier levels are that calculation's too, where the lowest empty one is often a diffuse state, and the dipole is about the centre of mass.", "tests": "Of 464 species that were searched again with twice the starts, 13 came out over 14 kJ/mol lower with outer waters, which is 2.5 powers of ten in a constant, and 13 as much higher. The largest fall was 25 kJ/mol. Of 925 searches of outer waters on ions that had several, 1 ended over 25 kJ/mol above their middle one, or the lower of two. Such a stray is left out, but wouldn't be noticed in a complex with a ligand, which nearly always has only one. In 189 reactions with no outer waters, ωB97M-V/def2-QZVPPD was 2.9 kJ/mol from the main method on average (4.2% of their free energies' mean size). In 189 reactions with no outer waters, ωB97M-V by Psi4 was 0.9 kJ/mol from the main method on average (1.3% of their free energies' mean size).", "runs": "The runs below include those on rival forms, whose warnings needn't apply to the forms that are used."}, "results": [{"model": "with 12 outer waters", "equation": "[Ni(C₂H₃N₃)₂(H₂O)₄]²⁺ ⇌ [Ni(C₂H₂N₃)(C₂H₃N₃)(H₂O)₄]⁺ + H⁺", "known_error": "Against 183 pKa values of complexes and oxoacids that were measured, or follow from measured constants, ωB97M-V's values with 12 outer waters were 1.6 powers of ten off on average (26% of their mean size), with a mean error of −0.3. The other methods' average misses were: PBE0-D3(BJ) 2.2, r²SCAN-D4 2.6, CCSD(T) 2.1 (on 81). Between like-charged cases that differ only in the ion or the ligand, the 1548 changes were off by 55% of their measured mean size, and 90% of the 1221 of a power of ten or more had the right sign. Within one oxidation state, the 563 changes were off by 80% of their measured mean size, and 85% of the 362 of a power of ten or more had the right sign. The check of ωB97M-V, whose marks were 2 powers of ten, 50% and 85%, was missed. For the 27 with this case's charges, the mean error was −0.4, with a standard deviation of 1.6. For the 4 with this ion, the mean error was +0.1. Too few have this ligand to give an error for those.", "scatter": "Independent searches of one solute's outer waters scatter by about 6 kJ/mol, which here is a standard deviation of about 1.4 in the value.", "pKa": {"ωB97M-V": 8.6, "PBE0-D3(BJ)": 6.3, "r²SCAN-D4": 6.2}, "agreement": "The 3 methods agree in sign, and span 2.4, or 28% of ωB97M-V's value. They share the structures and the model of the water, whose errors aren't in that spread."}, {"model": "with no outer waters", "equation": "[Ni(C₂H₃N₃)₂(H₂O)₄]²⁺ ⇌ [Ni(C₂H₂N₃)(C₂H₃N₃)(H₂O)₄]⁺ + H⁺", "known_error": "Against 184 pKa values of complexes and oxoacids that were measured, or follow from measured constants, ωB97M-V's values with no outer waters were 3.7 powers of ten off on average (61% of their mean size), with a mean error of −1.6. The other methods' average misses were: PBE0-D3(BJ) 3.7, r²SCAN-D4 3.6, LC-ωPBE-D3(BJ) 3.8, CCSD(T) 4.3 (on 98). Between like-charged cases that differ only in the ion or the ligand, the 1583 changes were off by 91% of their measured mean size, and 87% of the 1256 of a power of ten or more had the right sign. Within one oxidation state, the 564 changes were off by 118% of their measured mean size, and 85% of the 363 of a power of ten or more had the right sign. The check of ωB97M-V, whose marks were 2 powers of ten, 50% and 85%, was missed. For the 27 with this case's charges, the mean error was −3.1, with a standard deviation of 2.6. For the 4 with this ion, the mean error was +0.1. Too few have this ligand to give an error for those.", "pKa": {"ωB97M-V": 5.1, "PBE0-D3(BJ)": 7.3, "r²SCAN-D4": 5.9, "LC-ωPBE-D3(BJ)": 8.3}, "agreement": "The 4 methods agree in sign, and span 3.2, or 63% of ωB97M-V's value. They share the structures and the model of the water, whose errors aren't in that spread.", "in_another_continuum": {"ωB97M-V in C-PCM": 4.2}, "repeats": {"ωB97M-V": 5.06, "ωB97M-V/def2-QZVPPD": 5.62, "ωB97M-V by Psi4": 5.2}}], "free_energy's_parts_kJ_per_mol": {"ωB97M-V energy in a vacuum": 733.6, "ωB97M-V SMD solvation": 457.9, "the protons' cited hydration": -1112.5, "B3LYP-D4 nuclear motion, with spin and symmetry": -50.1, "total with no outer waters": 28.9, "ωB97M-V change to the model with outer waters": 19.9, "total with 12 outer waters": 48.8}, "species": [{"species": "[Ni(C₂H₃N₃)₂(H₂O)₄]²⁺", "spin": "triplet", "spins_tried": ["triplet", "singlet"], "ωB97M-V_⟨S²⟩": 2.004, "coordination_number": 6, "shape": "octahedral", "opposite_each_other": ["H₂O and H₂O", "H₂O and ring N (like atom 1) of C₂H₃N₃", "H₂O and ring N (like atom 3) of C₂H₃N₃"], "bonds_to_the_centre": [{"donor": "ring N (like atom 1) of C₂H₃N₃", "B3LYP-D4_lengths_Å": [2.055], "ωB97M-V_bond_orders": [0.22]}, {"donor": "ring N (like atom 3) of C₂H₃N₃", "B3LYP-D4_lengths_Å": [2.058], "ωB97M-V_bond_orders": [0.22]}, {"donor": "H₂O", "B3LYP-D4_lengths_Å": [2.109, 2.12, 2.122, 2.129], "ωB97M-V_bond_orders": [0.15, 0.15, 0.15, 0.15]}], "ωB97M-V_charges_e": {"Ni": 1.37, "C₂H₃N₃, on average": 0.16, "H₂O, on average": 0.08}, "ωB97M-V_spin_on_the_centre": 1.76, "the_ligands'_movable_protons_are_on": {"ring N (like atom 1)": 1, "ring N (like atom 3)": 1}, "most_positive_proton": {"on": "O", "ωB97M-V_charge_e": 0.434, "B3LYP-D4_bond_length_Å": 0.971}, "ωB97M-V_levels_eV": {"highest filled": -10.458, "lowest empty": 0.502}, "ωB97M-V_dipole_D": 5.61, "ωB97M-V_SMD_solvation_energy_kJ_per_mol": -778.4, "B3LYP-D4_zero_point_energy_kJ_per_mol": 586.5, "symmetry_number": 1, "searched": {"relaxations by the learned potential": 1584, "constitutions ranked by DFT": 139, "forms that DFT began to relax": 24}, "other_forms": [{"form": "[Ni(C₂H₃N₃)₂(H₂O)₄]²⁺", "spin": "triplet", "shape": "octahedral", "donors": {"ring N (like atom 1) of C₂H₃N₃": 2, "H₂O": 4}, "the_ligands'_movable_protons_are_on": {"ring N (like atom 3)": 1, "ring N (like atom 1)": 1}, "free_energy_above_it_with_no_outer_waters_kJ_per_mol": {"ωB97M-V": 5.9, "PBE0-D3(BJ)": 5.4, "r²SCAN-D4": 3.9, "LC-ωPBE-D3(BJ)": 6.3}}, {"form": "[Ni(C₂H₃N₃)₂(H₂O)₄]²⁺", "spin": "triplet", "shape": "octahedral", "donors": {"ring N (like atom 1) of C₂H₃N₃": 2, "H₂O": 4}, "the_ligands'_movable_protons_are_on": {"ring N (like atom 3)": 2}, "free_energy_above_it_with_no_outer_waters_kJ_per_mol": {"ωB97M-V": 10.4, "PBE0-D3(BJ)": 9.2, "r²SCAN-D4": 7.7, "LC-ωPBE-D3(BJ)": 10.5}}], "B3LYP-D4_harmonic_wavenumbers_cm⁻¹": "14i 40 46 58 91 102 105 107 119 129 139 149 157 165 180 190 199 219 223 245 279 310 320 333 338 443 450 464 561 580 590 595 629 646 676 696 702 703 790 878 903 903 911 981 988 991 1016 1077 1080 1125 1154 1157 1197 1231 1284 1336 1347 1423 1444 1512 1548 1569 1575 1582 1583 1585 1592 3286 3287 3294 3296 3468 3577 3581 3750 3750 3751 3794 3824 3825 3825", "B3LYP-D4_atoms_Å": "Ni 0.000 0.000 0.000; C -0.316 1.200 2.833; N -0.716 0.276 1.910; C -1.633 -0.451 2.546; N -1.765 0.028 3.785; N -0.939 1.076 3.989; H 0.437 1.958 2.636; H -2.191 -1.294 2.146; C 3.313 -2.406 0.256; N 3.061 -2.395 1.593; C 1.962 -1.626 1.768; N 1.566 -1.191 0.591; N 2.415 -1.680 -0.367; H 4.140 -2.942 -0.206; H 1.496 -1.413 2.726; O -1.521 1.228 -0.792; O 1.209 1.735 0.153; O -1.243 -1.700 -0.258; O 0.697 -0.301 -1.989; H -1.828 -1.623 -1.030; H 1.008 0.515 -2.413; H 0.849 2.485 -0.348; H -2.353 1.206 -0.291; H 3.594 -2.872 2.321; H -0.741 -2.518 -0.404; H -2.387 -0.306 4.522; H 2.111 1.612 -0.185; H 1.505 -0.842 -1.830; H -1.768 1.016 -1.706", "forms_compared_with_outer_waters": {"about": "Each is from its own search, and as DFT left it. Their free energies are by ωB97M-V and the learned potential's vibrations, and are unsure by about 10 kJ/mol. ", "forms": [{"form": "[Ni(C₂H₃N₃)₂(H₂O)₄]²⁺", "spin": "triplet", "shape": "octahedral", "donors": {"ring N (like atom 3) of C₂H₃N₃": 1, "ring N (like atom 1) of C₂H₃N₃": 1, "H₂O": 4}, "the_ligands'_movable_protons_are_on": {"ring N (like atom 1)": 1, "ring N (like atom 3)": 1}, "free_energy_kJ_per_mol": 0}, {"form": "[Ni(C₂H₃N₃)₂(H₂O)₄]²⁺", "spin": "triplet", "shape": "octahedral", "donors": {"ring N (like atom 1) of C₂H₃N₃": 2, "H₂O": 4}, "the_ligands'_movable_protons_are_on": {"ring N (like atom 3)": 1, "ring N (like atom 1)": 1}, "free_energy_kJ_per_mol": 13}]}, "its_clusters_with_outer_waters": [{"hydrogen_bonds_given_to_the_outer_waters": 9, "hydrogen_bonds_taken_from_them": 3, "ωB97M-V_charge_on_them_e": 0.49, "B3LYP-D4_bonds_to_the_centre_Å": {"ring N (like atom 3) of C₂H₃N₃": [2.062], "ring N (like atom 1) of C₂H₃N₃": [2.068], "H₂O": [2.105, 2.123, 2.128, 2.149]}, "ωB97M-V_chemical_potential_less_that_with_no_outer_waters_kJ_per_mol": -19.0}], "the_first_cluster's_B3LYP-D4_atoms_Å": "Ni 0.000 0.000 0.000; C -0.421 1.615 2.601; N -0.572 0.438 1.932; C -1.244 -0.337 2.782; N -1.476 0.351 3.901; N -0.961 1.597 3.805; H 0.090 2.482 2.187; H -1.561 -1.363 2.613; C 2.708 -3.110 0.130; N 2.865 -2.743 1.426; C 1.996 -1.726 1.628; N 1.342 -1.488 0.511; N 1.789 -2.363 -0.443; H 3.265 -3.913 -0.350; H 1.869 -1.194 2.568; O -1.303 1.500 -0.760; O 1.578 1.407 0.196; O -1.520 -1.454 -0.089; O 0.580 -0.391 -2.032; H -2.434 -1.146 -0.290; H 1.086 0.361 -2.454; H 1.356 2.236 -0.280; H -2.021 1.704 -0.107; H 3.524 -3.163 2.130; H -1.321 -2.198 -0.707; H -1.978 0.039 4.760; H 2.394 1.071 -0.248; H 1.219 -1.125 -1.925; H -1.788 1.194 -1.566; O -2.834 -0.516 6.186; H -2.399 -0.271 7.018; H -3.727 -0.142 6.259; O -1.228 -1.458 -3.733; H -0.504 -1.024 -3.214; H -0.920 -1.482 -4.652; O -3.437 1.755 0.915; H -4.030 2.499 0.732; H -3.842 0.984 0.454; O 1.942 1.646 -3.088; H 1.497 2.411 -2.662; H 1.869 1.772 -4.064; O 4.610 -3.868 3.211; H 5.342 -3.242 3.435; H 4.204 -4.100 4.061; O 0.539 3.376 -1.447; H 0.340 4.315 -1.322; H -0.287 2.875 -1.241; O 3.754 0.589 -1.279; H 3.744 -0.377 -1.371; H 3.266 0.923 -2.065; O -4.022 -0.437 -0.635; H -3.787 -0.096 -1.532; H -4.803 -1.000 -0.749; O 6.638 -2.092 3.770; H 6.615 -1.325 3.176; H 7.517 -2.480 3.633; O -0.640 -3.459 -1.772; H -0.821 -2.961 -2.595; H 0.272 -3.207 -1.522; O -2.827 0.565 -2.852; H -3.181 1.153 -3.535; H -2.342 -0.157 -3.324; O 1.769 1.963 -5.818; H 0.852 1.974 -6.136; H 2.183 1.228 -6.298"}, {"species": "[Ni(C₂H₂N₃)(C₂H₃N₃)(H₂O)₄]⁺", "spin": "triplet", "spins_tried": ["triplet", "singlet"], "ωB97M-V_⟨S²⟩": 2.004, "coordination_number": 6, "shape": "octahedral", "opposite_each_other": ["H₂O and H₂O", "H₂O and ring N (like atom 1) of C₂H₂N₃", "H₂O and ring N (like atom 1) of C₂H₃N₃"], "bonds_to_the_centre": [{"donor": "ring N (like atom 1) of C₂H₂N₃", "B3LYP-D4_lengths_Å": [2.03], "ωB97M-V_bond_orders": [0.25]}, {"donor": "ring N (like atom 1) of C₂H₃N₃", "B3LYP-D4_lengths_Å": [2.057], "ωB97M-V_bond_orders": [0.22]}, {"donor": "H₂O", "B3LYP-D4_lengths_Å": [2.126, 2.128, 2.132, 2.136], "ωB97M-V_bond_orders": [0.14, 0.14, 0.15, 0.15]}], "ωB97M-V_charges_e": {"Ni": 1.36, "C₂H₃N₃": 0.18, "C₂H₂N₃": -0.75, "H₂O, on average": 0.05}, "ωB97M-V_spin_on_the_centre": 1.75, "the_ligands'_movable_protons_are_on": {"ring N (like atom 3)": 1}, "most_positive_proton": {"on": "O", "ωB97M-V_charge_e": 0.431, "B3LYP-D4_bond_length_Å": 0.971}, "ωB97M-V_levels_eV": {"highest filled": -9.411, "lowest empty": 0.603}, "ωB97M-V_dipole_D": 13.3, "ωB97M-V_SMD_solvation_energy_kJ_per_mol": -320.5, "B3LYP-D4_zero_point_energy_kJ_per_mol": 553.2, "symmetry_number": 1, "searched": {"relaxations by the learned potential": 528, "constitutions ranked by DFT": 64, "forms that DFT began to relax": 18}, "B3LYP-D4_harmonic_wavenumbers_cm⁻¹": "10i 38 45 52 63 87 98 109 123 137 148 159 183 187 196 218 219 240 252 286 304 315 326 338 433 452 456 549 574 576 603 629 676 694 704 706 785 880 885 891 904 943 981 990 996 1034 1078 1101 1123 1151 1192 1217 1229 1319 1333 1347 1434 1442 1528 1547 1568 1581 1584 1591 1595 3160 3238 3252 3286 3294 3484 3581 3751 3752 3796 3799 3826 3827", "B3LYP-D4_atoms_Å": "Ni 0.000 0.000 0.000; C 4.069 -0.476 0.375; N 4.064 0.865 0.606; C 2.772 1.260 0.530; N 2.030 0.208 0.266; N 2.842 -0.890 0.167; H 4.966 -1.092 0.370; H 2.420 2.280 0.667; C -0.568 3.980 -0.586; N -0.751 4.103 0.749; C -0.629 2.832 1.174; N -0.389 1.986 0.171; N -0.347 2.726 -0.973; H -0.595 4.815 -1.287; H -0.710 2.509 2.212; O -2.070 -0.440 -0.210; O -0.251 -0.368 2.081; O 0.406 -2.072 -0.294; O 0.120 0.376 -2.099; H 4.873 1.457 0.797; H -2.255 -1.246 -0.718; H -2.557 0.265 -0.667; H 0.397 -0.993 2.445; H -1.117 -0.763 2.273; H 1.389 -2.092 -0.239; H 0.189 -2.379 -1.189; H 0.002 1.368 -2.043; H 1.013 0.234 -2.449", "its_clusters_with_outer_waters": [{"hydrogen_bonds_given_to_the_outer_waters": 7, "hydrogen_bonds_taken_from_them": 7, "ωB97M-V_charge_on_them_e": 0.09, "B3LYP-D4_bonds_to_the_centre_Å": {"ring N (like atom 1) of C₂H₂N₃": [2.046], "ring N (like atom 1) of C₂H₃N₃": [2.084], "H₂O": [2.109, 2.133, 2.15, 2.151]}, "ωB97M-V_chemical_potential_less_that_with_no_outer_waters_kJ_per_mol": -6.1}], "the_first_cluster's_B3LYP-D4_atoms_Å": "Ni 0.000 0.000 0.000; C 4.186 0.160 -0.144; N 3.994 0.713 1.079; C 2.656 0.763 1.254; N 2.058 0.261 0.193; N 3.025 -0.126 -0.695; H 5.162 -0.008 -0.595; H 2.170 1.156 2.141; C -0.575 4.053 0.233; N -0.338 3.914 1.553; C -0.229 2.576 1.695; N -0.380 1.936 0.542; N -0.608 2.887 -0.415; H -0.719 5.010 -0.268; H -0.027 2.068 2.636; O -2.103 -0.430 -0.132; O -0.005 -0.646 2.008; O 0.425 -1.982 -0.717; O -0.177 0.626 -2.031; H 4.690 1.116 1.748; H -2.254 -1.220 -0.700; H -2.562 0.329 -0.577; H 0.457 -1.514 2.074; H -0.924 -0.791 2.335; H 1.100 -1.956 -1.414; H -0.380 -2.384 -1.132; H -0.447 1.561 -1.926; H 0.704 0.654 -2.500; O 5.349 2.134 3.008; H 6.286 2.369 2.930; H 4.850 2.966 2.793; O 2.200 0.576 -3.231; H 2.616 0.144 -2.443; H 1.973 -0.144 -3.868; O 3.990 3.796 -0.536; H 4.610 3.063 -0.662; H 3.211 3.570 -1.105; O -3.133 1.784 -1.325; H -2.364 2.355 -1.110; H -3.885 2.190 -0.868; O 3.939 4.305 2.190; H 3.844 4.143 1.223; H 3.061 4.621 2.508; O 1.492 5.339 3.060; H 1.309 5.181 3.999; H 0.752 4.885 2.571; O -1.957 -2.621 -1.789; H -1.877 -2.189 -2.675; H -2.417 -3.464 -1.917; O 1.863 3.258 -2.171; H 1.050 3.140 -1.643; H 1.990 2.405 -2.631; O -2.695 -0.929 2.491; H -2.692 -0.709 1.530; H -3.090 -0.160 2.929; O -1.341 -1.018 -3.881; H -1.054 -0.323 -3.238; H -2.006 -0.599 -4.448; O 1.304 -3.046 1.692; H 2.265 -2.954 1.777; H 1.109 -2.836 0.752; O 1.243 -1.438 -4.842; H 0.287 -1.329 -4.627; H 1.306 -1.310 -5.800"}], "run_times": ["a search by a learned potential (OrbMol-v2, with a cheap continuum), with single points by B3LYP-D4 in C-PCM water in PySCF, 2 runs (26 to 29 atoms): 949 to 1,126 s each on 16 vCPUs (AMD EPYC).", "relaxation of the likeliest forms by B3LYP-D4 in C-PCM water, in PySCF, 4 runs (28 to 29 atoms): 287 to 1,978 s each on 16 vCPUs (AMD EPYC, Intel Xeon).", "a search by a learned potential (OrbMol-v2, with a cheap continuum), with single points and forces by B3LYP-D4 in C-PCM water in PySCF, 6 runs (26 to 29 atoms): 1,037 to 1,837 s each on 16 vCPUs (AMD EPYC, Intel Xeon).", "relaxation of the likeliest forms by B3LYP-D4 in C-PCM water, in PySCF, 3 runs (25 to 26 atoms): 299 to 1,278 s each on 8 vCPUs (AMD EPYC, Intel Xeon).", "a search by a learned potential (OrbMol-v2, with a cheap continuum), with single points by B3LYP-D4 in C-PCM water in PySCF (3 atoms): 18 s on 8 vCPUs (AMD EPYC).", "relaxation of the likeliest forms by B3LYP-D4 in C-PCM water, in PySCF (3 atoms): 17 s on 4 vCPUs (AMD EPYC).", "vibrations by B3LYP-D4 in C-PCM water, in PySCF (3 atoms): 5 s on 4 vCPUs (AMD EPYC).", "def2-TZVPD single points in PySCF, in four functionals in SMD water, and in ωB97M-V also in C-PCM and a vacuum, 10 runs (3 to 23 atoms): 11 to 1,162 s each on 4 vCPUs (AMD EPYC, Intel Xeon).", "def2-TZVPD single points in PySCF, in four functionals in SMD water, and in ωB97M-V also in C-PCM and a vacuum, 9 runs (28 to 29 atoms): 1,054 to 1,473 s each on 8 vCPUs (AMD EPYC, Intel Xeon).", "vibrations by B3LYP-D4 in C-PCM water, in PySCF, 4 runs (28 to 29 atoms): 1,073 to 1,145 s each on 32 vCPUs (AMD EPYC, Intel Xeon).", "a search of outer waters by a learned potential (OrbMol-v2, with a cheap continuum), 3 runs (64 to 65 atoms): 1,166 to 1,845 s each on 32 vCPUs (AMD EPYC, Intel Xeon).", "relaxation with outer waters by B3LYP-D4 in C-PCM water, in PySCF, 3 runs (64 to 65 atoms): 2,134 to 2,790 s each on 32 vCPUs (AMD EPYC, Intel Xeon).", "def2-TZVPD single points in PySCF, in three functionals in SMD water, 3 runs (64 to 65 atoms): 1,526 to 2,387 s each on 32 vCPUs (AMD EPYC, Intel Xeon).", "vibrations with outer waters by B3LYP-D4 in C-PCM water, in PySCF, 12 runs (64 to 65 atoms): 2,487 to 5,364 s each on 32 vCPUs (AMD EPYC, Intel Xeon).", "ωB97M-V/def2-QZVPPD single point in SMD water, in PySCF (29 atoms): 302 s on 32 vCPUs (AMD EPYC).", "ωB97M-V/def2-QZVPPD single point in SMD water, in PySCF (28 atoms): 548 s on 16 vCPUs (AMD EPYC).", "ωB97M-V/def2-QZVPPD single point in SMD water, in PySCF (3 atoms): 8 s on 4 vCPUs (AMD EPYC)."]}